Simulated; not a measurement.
{"formula": "Ag2BeSnSe4", "space_group": "I-42m", "property": "lattice thermal conductivity", "of": {"temperature_K": 300}, "method": {"name": "the phonons' Boltzmann equation with three-phonon, four-phonon and isotope scattering, and wave-like tunnelling between branches, on forces from r²SCAN+rVV10", "program": "The DFT code, phono3py 4.13 and FourPhonon 1.3, with our own scripts for the force constants", "known_error": "In our test of r²SCAN near 300 K on 7 crystals with such strongly damped phonons, it was typically a factor of 1.4 from the measured value, and mostly too low."}, "notes": ["The crystal is taken as perfectly ordered, and any mixing of its elements on one kind of site, as in a solid solution, would usually lower the conductivity, and greatly if their masses differ widely.", "The conductivity is a mean over directions, for the perfect lattice as it is at 0 K, whether or not that survives to this temperature.", "The force constants were fitted to the forces in 140 randomly displaced supercells, without the long-range forces of Born charges, for which the crystal's gap in r²SCAN+rVV10 is too narrow.", "The strongest bonds set the cubic forces' share, which says little of a loosely held atom.", "The carriers' medians are weighted by the heat that each mode carries, and that of the free path needn't be the product of the other two. These medians follow whichever modes still carry the heat, so more scattering can raise them.", "Branches are counted from the lowest at each wavevector.", "The phonons' mesh has 1,210 wavevectors, and a listed mode's share of the heat is that of all its equivalent wavevectors together. The modes nearest Γ also stand for the longer waves that the mesh misses, so their shares, and those of the lowest frequencies, depend on the mesh. The four-phonon rates are sampled at random, so the lifetime and share of a mode that is scattered mostly that way can be far off.", "Tunnelling between branches is in the conductivity, and is left out of the shares of the heat and of the medians.", "The grains' walls are taken to scatter every phonon. The values by axis within one grain have the bulk crystal's tunnelling.", "Wavevectors q are in the reciprocal axes of the conventional cell.", "The values leave out spin–orbit coupling.", "The remaining notes are on the crystal's structure and ground state.", "The ground state's two gaps alone don't show whether spin–orbit coupling has inverted the bands.", "r²SCAN+rVV10 puts Cu's and Ag's filled d levels too high, so such a compound's gap is typically 0.6 to 1.1 eV too narrow, and can close."], "caution": "Some of these results are doubtful; see the notes after them.", "values": {"conductivity_W_per_m_K": 0.91, "conductivity_by_axis_W_per_m_K": {"a": 1.0, "b": 1.0, "c": 0.66}, "isotopically_pure_conductivity_W_per_m_K": 0.92, "conductivity_in_100_nm_grains_W_per_m_K": 0.77, "conductivity_by_axis_within_one_100_nm_grain_W_per_m_K": {"a": 0.89, "b": 0.89, "c": 0.53}, "frequency_below_which_heat_is_carried_in_100_nm_grains_cm-1": {"50%": 47, "90%": 86}, "percent_of_heat_by_the_lowest_three_branches_in_100_nm_grains": 45, "lattice_thermal_diffusivity_mm2_per_s": 0.57, "isochoric_heat_capacity_MJ_per_m3_K": 1.6, "heat_carriers": {"median_free_path_nm": 6.1, "median_speed_km_per_s": 1.6, "median_lifetime_ps": 3.5, "percent_of_heat_capacity_that_carries_half_the_heat": 1.9}, "frequency_below_which_heat_is_carried_cm-1": {"50%": 37, "90%": 81}, "percent_of_heat_by_frequency_cm-1": {"0 to 20": 25, "20 to 40": 27, "40 to 60": 13, "60 to 80": 24, "80 to 100": 3, "100 to 120": 0, "120 to 140": 0, "140 to 160": 1, "over 160": 5}, "percent_of_heat_by_branch": {"1": 13, "2": 19, "3": 22, "4": 2, "5": 5, "6": 3, "7 to 24": 36}, "modes_that_carry_the_most_heat": [{"branch": 3, "at": "q = (1/11, 0, 0)", "equivalent_wavevectors": 4, "frequency_cm-1": 19, "speed_km_per_s": 3.2, "lifetime_ps": 29, "percent_of_heat": 5.2}, {"branch": 2, "at": "q = (1/11, 0, 0)", "equivalent_wavevectors": 4, "frequency_cm-1": 12, "speed_km_per_s": 2.1, "lifetime_ps": 41, "percent_of_heat": 3.2}, {"branch": 3, "at": "q = (1/11, 0, 1/5)", "equivalent_wavevectors": 8, "frequency_cm-1": 27, "speed_km_per_s": 3.1, "lifetime_ps": 11, "percent_of_heat": 3.1}, {"branch": 3, "at": "q = (0, 0, 1/5)", "equivalent_wavevectors": 2, "frequency_cm-1": 21, "speed_km_per_s": 3.9, "lifetime_ps": 23, "percent_of_heat": 2.9}, {"branch": 1, "at": "q = (1/11, 0, 1/5)", "equivalent_wavevectors": 8, "frequency_cm-1": 11, "speed_km_per_s": 1.3, "lifetime_ps": 46, "percent_of_heat": 2.4}, {"branch": 1, "at": "q = (1/11, 0, 0)", "equivalent_wavevectors": 4, "frequency_cm-1": 9, "speed_km_per_s": 1.5, "lifetime_ps": 60, "percent_of_heat": 2.3}, {"branch": 1, "at": "q = (1/11, 1/11, 0)", "equivalent_wavevectors": 4, "frequency_cm-1": 9, "speed_km_per_s": 1.1, "lifetime_ps": 97, "percent_of_heat": 1.8}, {"branch": 2, "at": "q = (1/11, 0, 1/5)", "equivalent_wavevectors": 8, "frequency_cm-1": 14, "speed_km_per_s": 1.6, "lifetime_ps": 18, "percent_of_heat": 1.4}], "heat_capacity_weighted_anharmonic_linewidth_percent_of_frequency": 5.9, "cubic_forces_at_classical_thermal_displacements_percent_of_harmonic": 22, "four_phonon_percent_of_heat_carrying_phonons_scattering": 31, "tunnelling_percent_of_conductivity": 16}, "structure": {"cell": {"a": 5.52, "c": 12.643}, "sites": [["Ag", "4d", 0, 0.5, 0.25], ["Be", "2a", 0, 0, 0], ["Sn", "2b", 0, 0, 0.5], ["Se", "8i", 0.2254, 0.2254, 0.1116]], "relaxed_in": "r²SCAN+rVV10", "starting_structure": "a calculated one, made by putting other elements into a structure from the Materials Project or the Crystallography Open Database and relaxing it with the learned potential PET-OMat"}, "ground_state": {"method": "r²SCAN+rVV10", "program": "dft", "energy_above_hull_meV_per_atom": 54, "magnetic_order": "none"}, "notes_on_the_results": {"notes": ["The conductivity would be 44% higher without four-phonon scattering, and unchanged in the relaxation-time approximation.", "Our own correction for the longest sound waves, which phono3py's mesh samples poorly, gives 9% of the conductivity.", "Tunnelling isn't calculated again for the mean values without four-phonon scattering, with one isotope of each element and in grains, but is held at 0.15 W/(m K).", "By the fitted force constants, the lowest optical mode at Γ is 39 cm⁻¹, moving the atoms mostly perpendicular to c, with 42% of its kinetic energy on Ag, 31% on Se and 26% on Sn; and the lowest mode of the waves that double the cell, at q = (1/2, 1/2, 0), is 20 cm⁻¹, moving the atoms mostly perpendicular to c, with 72% of its kinetic energy on Ag and 28% on Se. Under 40 cm⁻¹ the fit can be off by tens of cm⁻¹, and can hide a weak instability.", "At 300 K its phonons are strongly damped. Heat then also shifts their frequencies, which is left out, and can change the value by a third or more.", "A separate calculation of its harmonic spectrum, by frozen waves, found no imaginary mode at its own wavevectors."]}, "run_times": {"this_property": ["Drawing of randomly displaced supercells: 1 s on 4 vCPUs (Intel Xeon).", "r²SCAN+rVV10 single point, 80 runs: from 34 s (24 atoms, 45 k-points) to 6.4 min (40 atoms, 24 k-points) on 4 vCPUs, summing to 2.5 h.", "r²SCAN+rVV10 single point, 51 runs: from 14 s (24 atoms, 32 k-points) to 1.9 min (32 atoms, 36 k-points) on 16 vCPUs, summing to 29 min.", "r²SCAN+rVV10 single point, 13 runs: from 3 s (32 atoms, 30 k-points) to 4 s (40 atoms, 32 k-points) on one H100 GPU, summing to 47 s.", "phono3py and FourPhonon, phonon Boltzmann transport with three-phonon scattering and randomly sampled four-phonon processes, after a fit of force constants to given forces (8 atoms, 1,210 three-phonon q-points): 3.7 min on 16 vCPUs (AMD EPYC).", "Together these used 19 vCPU-hours and 47 s of an H100."]}}